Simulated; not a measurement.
{"formula": "KNO3", "space_group": "Pnma", "property": "relaxed structure and ground state", "method": {"name": "BLYP", "program": "dft", "in_general": "The crystal is relaxed with density functional theory in a plane-wave PAW code, using BLYP, a GGA functional, with spin. DFT starts from a learned potential's guess (PET-MAD or PET-OMat) where that lies near the starting structure, and from the starting structure too where the guess goes far. A few collinear magnetic orders are tried wherever a moment survives, and the relaxation keeps the starting symmetry unless such an order lowers it. All this is at 0 K, for perfectly ordered crystals, without zero-point energy, spin–orbit coupling, a Hubbard U or long-range dispersion forces."}, "structure": {"cell": {"a": 6.79, "b": 5.541, "c": 9.371}, "sites": [["K", "4c", 0.2459, 0.25, 0.0833], ["N", "4c", 0.0803, 0.25, 0.7455], ["O", "4c", 0.0835, 0.25, 0.61], ["O", "8d", 0.0809, 0.0512, 0.8134]], "relaxed_in": "BLYP", "starting_structure": "a measured one from the Crystallography Open Database", "before_relaxation": {"space_group": "Pnma", "cell": {"a": 6.431, "b": 5.414, "c": 9.166}, "sites": [["K", "4c", 0.2432, 0.25, 0.0834], ["N", "4c", 0.0848, 0.25, 0.7452], ["O", "4c", 0.0893, 0.25, 0.6098], ["O", "8d", 0.0849, 0.0508, 0.8134]]}}, "values": {"volume_Å3_per_atom": 17.63, "density_g_per_cm3": 1.9, "formation_energy_eV_per_atom": -0.945, "band_gap_eV": 2.96, "least_direct_gap_eV": 2.96, "magnetic_order": "none"}, "measured": ["Measured at 298 K: a = 6.431 Å, b = 5.414 Å and c = 9.166 Å (Nimmo and Lucas, Journal of Physics C Solid State Physics, 1973; COD 9012754). The relaxed volume is 10.5% larger. In the measured cell, the relaxed fractional coordinates put every atom within 0.04 Å of its measured place."], "notes_on_the_results": {"notes": ["Relaxed KNO₃: space group Pnma, 20 atoms in the primitive cell, 17.63 Å³ per atom, 1.90 g/cm³", "Neighbours: K has 9 O at 2.92 to 3.01 Å. N has 3 O at 1.27 Å. O1 has 1 N at 1.27 Å and 3 K (1 at 2.92 and 2 at 3.01 Å). O2 has 1 N at 1.27 Å and 3 K (1 at 2.94, 1 at 2.97 and 1 at 2.98 Å). The shortest K–N distance is 3.36 Å.", "Formation energy: −0.945 eV per atom, from bcc K (space group Im-3m), N₂ molecules and O₂ molecules.", "Magnetism: no moments survive from a start with parallel spins.", "Band gap (BLYP): 2.96 eV, direct, at Γ."]}, "run_times": {"this_calculation": ["BLYP single point, 2 runs (20 atoms): 7 s (36 k-points, spin-polarised) and 8 s (120 k-points) on 4 vCPUs (AMD EPYC).", "BLYP relaxation, 2 runs (20 atoms, 36 k-points): 6 s (2 steps) and 10 s (8 steps) on 4 vCPUs (AMD EPYC).", "BLYP single point with band energies (20 atoms, 36 k-points, bands at 56 k-points): 8 s on 16 vCPUs (Intel Xeon).", "BLYP single point with band energies (20 atoms, 36 k-points, bands at 12 k-points): 5 s on 4 vCPUs (AMD EPYC).", "Together these used 4.5 vCPU-minutes."]}}